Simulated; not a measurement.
{"formula": "In2IrO6", "space_group": "P4_2/mnm", "property": "relaxed structure and formation energy", "method": {"name": "r²SCAN", "program": "Our DFT code, and our DFT code for spin–orbit coupling, in r²SCAN's locally collinear form", "known_error": "On oxides and halides in our tests, it missed measured formation enthalpies by 0.07 eV per atom and volumes by 1% on average. Its competing phases and elements may have used any of our builds. Put on one zero, their energies agreed within 0.13 meV per atom in nine of ten, but about one magnetic run in fifty ended in another state."}, "notes": ["A learned potential took the relaxation's first steps, and DFT finished it. No distortion of lower symmetry was looked for, except any that an order of spins or orbitals brings, so the crystal may be unstable against one.", "The values with spin–orbit coupling rest on a further run, with no atom moved and the spins started along c. All the others leave it out. In our tests on six compounds, our DFT code and VASP differed by 0.01 eV per atom on average in the coupling's effect on the formation energy.", "The hull is built from a list of measured and predicted phases of these elements, in the same method. Most of those were relaxed by a learned potential and then loosely by DFT, which in a few left the potential's cell as it was.", "In our tests the cohesive energies of 22 transition metals missed by 0.4 eV per atom on average, and a compound carries its elements' errors in proportion.", "A label such as O1 counts that element's sites, in the structure's order.", "The formation energy is relative to tetragonal In, fcc Ir and O₂ molecules.", "Our list of phases has no other structure of this formula, so none was compared.", "Its gap is called direct or indirect in the zone of the magnetic cell, which is twice as large as the crystal's primitive cell and folds its bands.", "Its two gaps alone don't show whether spin–orbit coupling has inverted the bands.", "The magnetic orders were compared without spin–orbit coupling, which is strong on Ir, and can change which is lowest.", "r²SCAN can choose the wrong magnetic order, or give one to a crystal that really has none."], "caution": "Some of these results are doubtful; see the notes after them.", "values": {"formation_energy_eV_per_atom": -1.285, "energy_above_hull_meV_per_atom": 62, "cohesive_energy_eV_per_atom": 4.5, "band_gap_eV": 0.12, "gap_is_direct": false, "least_direct_gap_eV": 0.22, "density_g_per_cm3": 7.79, "volume_Å3_per_atom": 12.27, "magnetic_order": "antiferromagnetic", "kind_of_order_is_decided_in_this_method": true, "net_moment_μB_per_formula_unit": 0.0, "formation_energy_with_spin_orbit_eV_per_atom": -1.302, "band_gap_with_spin_orbit_eV": 0.22, "dimensions_of_bonding": 3, "is_polar": false, "nearest_neighbours_Å": {"Ir–O": 1.87, "In–O": 2.1}, "neighbours": {"In": "6 O (2 at 2.10, 2 at 2.16 and 2 at 2.22 Å) [InO₆ octahedron, angles 71 to 103°]", "Ir": "6 O (2 at 1.87 and 4 at 1.95 Å) [IrO₆ octahedron, angles 80 to 100°]", "O1": "1 Ir at 1.87 Å and 2 In at 2.22 Å", "O2": "1 Ir at 1.95 Å and 2 In at 2.10 and 2.16 Å"}, "shortest_distances_of_other_pairs_Å": {"In–Ir": 3.26, "In–In": 3.31}, "lowest_mixture_of_other_formulas": [{"formula": "In2O3", "space_group": "Ia-3", "share_of_atoms": 0.556, "formation_energy_eV_per_atom": -1.851, "structure_is_from": "the Materials Project"}, {"formula": "IrO2", "space_group": "P4_2/mnm", "share_of_atoms": 0.333, "formation_energy_eV_per_atom": -0.949, "structure_is_from": "the Materials Project"}, {"formula": "O2", "space_group": "C2/m", "share_of_atoms": 0.111, "formation_energy_eV_per_atom": -0.028, "structure_is_from": "the Materials Project"}], "energy_above_that_mixture_meV_per_atom": 62}, "structure": {"cell": {"a": 4.741, "c": 9.828}, "sites": [["In", "4e", 0, 0, 0.3317], ["Ir", "2a", 0, 0, 0], ["O", "4f", 0.2787, 0.2787, 0], ["O", "8j", 0.3131, 0.3131, 0.3476]], "relaxed_in": "r²SCAN", "before_relaxation": {"source": "a calculated one from the Alexandria database", "space_group": "P4_2/mnm", "cell": {"a": 4.81, "c": 9.935}, "sites": [["In", "4e", 0, 0, 0.3326], ["Ir", "2a", 0, 0, 0], ["O", "4f", 0.28, 0.28, 0], ["O", "8j", 0.314, 0.314, 0.3477]]}}, "notes_on_the_results": {"notes": ["Through its 6 O, In shares edges with 1 In and 1 Ir, and corners with 4 In (In–O–In 121°) and 4 Ir. Through its 6 O, Ir shares edges with 2 In, and corners with 8 In.", "Without a U, the gap in r²SCAN of a compound with moments on an open d shell can be several times too narrow.", "The two runs' gaps are 0.22 eV with the coupling and 0.12 eV without it. The gap with the coupling is given as it stands, so its difference from the ground state's own gap includes the change of PAW data.", "With spin–orbit coupling, Ir's spin density can point many ways within each atom, and r²SCAN has no unique form for that. The run with it takes the locally collinear form, which follows the spin's direction at each point. The gap and Ir's spin can depend strongly on that choice, and on the code. The projected form, which is our DFT code's default and takes only the spin along one axis, tends to give narrower gaps, and the multicollinear form wider ones. None is known to be the most accurate. We haven't tested this form's energies or densities of states against another code."]}, "run_times": {"relaxation_and_ground_state": ["The learned potential PET-MAD, first guess at the structure, which DFT may not use (18 atoms): 15 s on 4 vCPUs (Intel Xeon).", "Our DFT code, r²SCAN single point (18 atoms, 75 k-points, spin-polarised): 3 s on one H100 GPU.", "Our DFT code, r²SCAN single point, 2 runs (18 atoms, 128 k-points, light settings): 10 s and 15 s (spin-polarised) on 4 vCPUs (AMD EPYC).", "Our DFT code, r²SCAN single point, 6 runs (spin-polarised): from 8 s (18 atoms, 128 k-points, light settings) to 28 s (36 atoms, 192 k-points) on 16 vCPUs, summing to 1.7 min.", "Our DFT code, r²SCAN relaxation (18 atoms, 192 k-points, spin-polarised, 7 steps): 67 s on 4 vCPUs (Intel Xeon 6975P-C).", "Our DFT code, r²SCAN relaxation (36 atoms, 36 k-points, spin-polarised, 4 steps): 16 s on 16 vCPUs (AMD EPYC).", "Our DFT code, r²SCAN single point with band energies, 2 runs (36 atoms, 192 k-points, spin-polarised): 44 s (bands at 39 k-points) and 59 s (bands at 81 k-points) on 16 vCPUs (AMD EPYC).", "Our DFT code, r²SCAN single point with band energies (36 atoms, 36 k-points, bands at 12 k-points, spin-polarised): 11 s on 16 vCPUs (Intel Xeon).", "Our DFT code, r²SCAN+SOC single point with band energies (36 atoms, 36 k-points, bands at 12 k-points, with a search for the band edges over many further k-points): 3.7 min on 16 vCPUs (Intel Xeon).", "Together these used 2.1 vCPU-hours and 3 s of an H100."]}}